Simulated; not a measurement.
{"formula": "Nd3CuGeS7", "space_group": "P6_3", "property": "orbital make-up of the electronic states", "method": {"name": "r²SCAN, with Löwdin's projections of the states", "program": "our DFT code", "known_error": "In our tests on 61 crystals, our DFT code and VASP agreed within 0.05 eV on a centre and 1 point on a share nine times in ten, but another choice of orbitals often changes a share by 10 to 60% of itself, and typically moves a centre by 0.1 eV, or by 0.3 for an early metal's d and 0.7 for a metal's p."}, "notes": ["Our DFT code projects the states on free atoms' orbitals, made orthogonal by Löwdin's method, and our own script averages over energy, so counts and shares are approximate.", "A shell's centre is the mean energy of the middle 80% of its filled states, over all its element's atoms, and its marks are the means around their 10% and 90% points. Its count includes its share of the bonds, so a formally empty shell has one too.", "Energies are from the valence-band top, and states are counted down to −12 eV, or −17 for Nd 5d, Ge 4s, Ge 4p and S 3p. A shell may have gaps between its marks, so its centre is a mean and needn't be a level. Weight in a distant band can pull a mark far out, and the centre too.", "The shares of the highest filled and the lowest empty state are means over any states that are degenerate with them. Those within 0.3 eV can differ, since a flatter band nearby can outweigh that state.", "The rest of the states lies in shells that aren't named, such as most elements' outer s, or in no orbital, as between the atoms. Most metals' empty p shells aren't projected on, so their neighbours' counts and shares take in part of that weight.", "The d shell of Nd is wide enough to take in part of the neighbours' states, so its weight in the filled states can be too high.", "The remaining notes are on the crystal's structure and ground state.", "Nd is calculated as trivalent, with its 4f electrons held in the core, so their moment and levels are left out. Its PAW file is pslibrary's, regenerated with an added f projector that was set by agreement with VASP.", "r²SCAN puts Cu's and Ag's filled d levels too high, so such a compound's gap is typically 0.6 to 1.1 eV too narrow, and can close."], "values": {"filled_shells": {"Nd 5d": {"electrons_per_atom": 1.8, "centre_eV": null, "lower_mark_eV": null, "upper_mark_eV": -0.9}, "Cu 3d": {"electrons_per_atom": 9.7, "centre_eV": -1.64, "lower_mark_eV": -3.3, "upper_mark_eV": -0.4}, "Ge 4s": {"electrons_per_atom": 1.2, "centre_eV": -10.33, "lower_mark_eV": -14.3, "upper_mark_eV": -6.7}, "Ge 4p": {"electrons_per_atom": 2.2, "centre_eV": null, "lower_mark_eV": null, "upper_mark_eV": -2.9}, "S 3p": {"electrons_per_atom": 4.7, "centre_eV": -2.57, "lower_mark_eV": -4.6, "upper_mark_eV": -0.9}}, "shares_within_0.3_eV_of_the_valence_band_top_percent": {"S 3p": 57, "Cu 3d": 34, "Nd 5d": 7, "the rest": 3}, "shares_within_0.3_eV_of_the_conduction_band_bottom_percent": {"Nd 5d": 80, "S 3p": 6, "Ge 4p": 2, "the rest": 11}, "shares_of_the_highest_filled_state_percent": {"S 3p": 64, "Cu 3d": 29, "Nd 5d": 4, "the rest": 2}, "shares_of_the_lowest_empty_state_percent": {"Nd 5d": 82, "S 3p": 3, "Ge 4p": 3, "the rest": 12}}, "structure": {"cell": {"a": 10.191, "c": 5.857}, "sites": [["Nd", "6c", 0.1276, 0.3567, 0], ["Cu", "2a", 0, 0, 0.4686], ["Ge", "2b", "1/3", "2/3", 0.5832], ["S", "2b", "1/3", "2/3", 0.2106], ["S", "6c", 0.0905, 0.2514, 0.4795], ["S", "6c", 0.1051, 0.5838, 0.7354]], "relaxed_in": "r²SCAN", "starting_structure": "a calculated one from the Materials Project"}, "ground_state": {"method": "r²SCAN", "program": "our DFT code", "energy_above_hull_meV_per_atom": 0, "magnetic_order_without_4f_moments": "none"}, "notes_on_the_results": {"notes": ["Part of Nd 5d lies far down, among the s bands, which pull its lower mark down to −11.3 eV, and can pull its centre too, which comes out at −3.48 eV, so neither is given as a value.", "Part of Ge 4p lies far down, among the s bands, which pull its lower mark down to −12.7 eV, and can pull its centre too, which comes out at −6.73 eV, so neither is given as a value."]}, "run_times": {"this_property": ["Our DFT code, r²SCAN single point with density of states (24 atoms, 45 k-points, 490-point k-mesh for the density of states): 81 s on 16 vCPUs (AMD EPYC)."]}}